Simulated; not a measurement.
{"fragment": "Cl", "formula": "Cl", "face": "TiSi(210)", "about": "Part of a network of reactions for the thermal atomic layer deposition of TiSi on itself. The slab was cut from the crystal at rev-vdW-DF2's lattice (a = 6.520, b = 3.632, c = 4.994 Å), and is 8.2 Å thick, with its lowest 56% of atoms held and Si outermost. In rev-vdW-DF2 it had the lowest surface energy of 38 endings of 9 low-index faces that aren't polar, each in its smallest cell, at chemical potentials midway between those of the film's equilibria with its two neighbouring solids. In rev-vdW-DF2's tests of this slab with Cl, CO and an adatom, a finer k-mesh than the energies' moved an energy of adsorption by up to 0.005 eV (0.3%), a wider cell (where the site was the same) by 0.006 eV (0.4%), and more held layers by 0.03 eV (1.6%), where the percentages are of those energies' mean size.", "method": "Plane-wave PAW DFT. rev-vdW-DF2 made the structures and vibrations, from starts that learned potentials proposed, and r²SCAN+rVV10, optB88-vdW and RPBE are single points on those structures. optB88-vdW is close kin to rev-vdW-DF2, so their agreement shows little, and RPBE has no dispersion, so it binds large fragments too weakly. A star marks what is adsorbed. Each fragment is alone in its cell on a clean face, where a film that grows is crowded and rough. Energies are electronic, with no zero-point energy unless they say so. The slab is Ti32Si32, with its lowest 36 atoms held, in a cell of 0.97 nm² by 22.5 Å, with a dipole correction. Its k-mesh is 2×2 shifted for structures and 3×3 shifted for energies, which are extrapolated from a Gaussian smearing of 0.2 eV. Each energy had a search for lower electronic states. rev-vdW-DF2's also tested for a magnet, and the other methods have spin only where it found one. Free molecules and solids were relaxed in rev-vdW-DF2 too, in cells and meshes of their own, and each method has one cutoff for them and the slab. Atoms count as bonded within 1.22 times the sum of their covalent radii plus 0.1 Å, and hollows of different stacking aren't told apart. Wavenumbers are with the slab held still, so by the reduced mass the stretch of a bond to one of its atoms is too low, by up to about half where that atom is much the lighter.", "search": "The learned potential PET-MAD relaxed 32 starts, which were made by docking it at random sites. Another learned potential relaxed 48 more starts. DFT relaxed 2 of the proposed structures.", "known_errors": ["Against 9 binding energies of H, O and small molecules on Ru, Rh and Ir, derived from measurements, the mean absolute error was 0.33 eV (29% of the mean size) in rev-vdW-DF2, 0.49 (43%) in r²SCAN+rVV10, 0.33 (29%) in optB88-vdW and 0.29 (25%) in RPBE. In rev-vdW-DF2, all of them were too strong. RPBE's error is mostly that of NH₃ and two alkanes, which it binds too weakly or not at all. In rev-vdW-DF2, 7 differences between them of over 0.2 eV (0.61 on average) were 25% off, and 100% had the right sign. So rev-vdW-DF2 missed our pass mark (0.2 eV and 25%, with differences under 50% off and 85% right in sign). Trends between faces are barely tested. No measured case had a halogen, a precursor or a large ligand, or was on Mo or a compound.", "A random 75 early fragments were searched again, about three times as hard and from another seed. In rev-vdW-DF2 that found a state over 0.1 eV lower (3% of a mean formation energy) in 6 of them, by at most 0.8 eV. The larger ones among them had had about 50 to 65 starts on PET-MAD, where later ones have 112."], "adsorption_energy_eV": {"reaction": "Cl(g) → Cl*", "unpaired_electrons_in_the_gas": 1, "rev-vdW-DF2": -3.74, "r²SCAN+rVV10": -3.76, "optB88-vdW": -3.76, "RPBE": -3.31, "range": "0.45 eV, 12% of their mean size (0.02 eV without RPBE)", "signs": "agree"}, "formation_energy_eV": {"reaction": "HCl(g) → Cl* + 0.5 H2(g)", "rev-vdW-DF2": -1.46, "r²SCAN+rVV10": -1.49, "optB88-vdW": -1.56, "RPBE": -1.11, "range": "0.45 eV, 32% of their mean size (0.10 eV without RPBE)", "signs": "agree"}, "desorption": {"about": "Whole, by detailed balance with an ideal gas, assuming that every collision sticks with no barrier, on 15 sites a nm². It may react sooner. The adsorbate's atoms vibrate harmonically on a rigid slab, with imaginary modes and those under 50 cm⁻¹ raised to that, which understates the entropy of what is loosely bound.", "°C": [200, 300, 400], "rev-vdW-DF2_zero_point_change_on_adsorbing_eV": 0.03, "free_energy_of_adsorption_at_10_Pa_eV": {"rev-vdW-DF2": [-2.77, -2.57, -2.37], "r²SCAN+rVV10": [-2.79, -2.59, -2.39], "optB88-vdW": [-2.79, -2.59, -2.39], "RPBE": [-2.35, -2.15, -1.95]}, "log10_rate_constant_per_s": {"rev-vdW-DF2": [-25.4, -18.5, -13.7], "r²SCAN+rVV10": [-25.6, -18.7, -13.8], "optB88-vdW": [-25.6, -18.7, -13.9], "RPBE": [-20.9, -14.8, -10.5], "range": [4.7, 3.9, 3.4], "range_without_RPBE": [0.2, 0.2, 0.2]}}, "in_rev-vdW-DF2": {"bonded": "Cl to 1 Ti", "bonds_to_the_slab_Å": {"Cl1–Ti(s)": [2.25]}, "bader_charge_e": -0.58, "work_function_eV": {"clean": 4.59, "with_it": 5.08}, "d_band_centre_of_the_bonded_atoms_when_clean_eV": 0.99, "largest_move_of_a_slab_atom_Å": 0.32, "wavenumbers_cm-1": "58 77 296", "poses_and_their_eV_above_it_on_the_structures_mesh": [["Cl to 1 Ti", 0.0], ["Cl to 2 Ti", 0.17]], "structure_Å": "Cl1 0.00 0.00 2.14; Ti(s) -0.01 0.27 -0.09"}, "run_times": ["a search for a fragment's poses with the learned potential PET-MAD (65 atoms): 41 s on 16 vCPUs (AMD EPYC).", "relaxations with a learned potential, and not DFT (65 atoms): 2 s on one shared H100.", "rev-vdW-DF2 relaxation of a slab, 3 runs (64 to 65 atoms): 25 to 52 s each on 16 vCPUs (AMD EPYC, Intel Xeon).", "rev-vdW-DF2 single point on a slab, with a search for lower electronic states, 3 runs (64 to 65 atoms): 15 to 281 s each on 16 vCPUs (AMD EPYC, Intel Xeon).", "r²SCAN+rVV10 single point on a slab, with a search for lower electronic states, 2 runs (64 to 65 atoms): 88 to 273 s each on 16 vCPUs (Intel Xeon).", "optB88-vdW single point on a slab, with a search for lower electronic states, 2 runs (64 to 65 atoms): 30 to 37 s each on 16 vCPUs (AMD EPYC, Intel Xeon).", "RPBE single point on a slab, with a search for lower electronic states, 2 runs (64 to 65 atoms): 26 to 58 s each on 16 vCPUs (AMD EPYC, Intel Xeon).", "rev-vdW-DF2 force constants of an adsorbate by finite differences in the DFT code (65 atoms): 54 s on 16 vCPUs (Intel Xeon)."]}